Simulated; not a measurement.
{"material": "amorphous SiO₂/largely crystalline HfO₂ with an oxide layer of 75% Ga and 25% C", "family": "dipole layers between amorphous silica and largely crystalline hafnia", "design": {"dopant": "C", "codopant": "Ga", "share": 75}, "added_cations_1e14_per_cm2": {"C": 1.81, "Ga": 5.44}, "method": "Learned potentials made this structure. NEP89 quenched the two films, and PET-MAD relaxed them, and then, with every mass set to 25 u, melted the middle of the stack at 5000 K, held it at 3200 K for 4.5 ps, cooled it to 1400 K in 9 ps and then to 100 K, and relaxed it. r²SCAN at 500 eV (PAW, Γ point, dipole correction) then relaxed it for up to 12 steps, towards 0.12 eV/Å. Atoms tagged 0 stayed where the potentials put them, and those tagged 2 moved as one body. The undoped stacks' and crystalline oxides' values were calculated beforehand in the DFT code, with the same PAW files. A threshold shift is the vacuum step of a blank, which is the same stack with a layer of HfO₂, less this stack's. In trials with C alone, no chain of bonds joined the silica to the hafnia in 12 of 16 cells. The shift of such a cell is that of two separate faces with the oxide between them, and not of a bonded gate stack. About half of the carbon was free CO₂.", "check_against_measurements": "This method missed its check: for six elements, differences between mean shifts were 0.32 V off, where 0.25 was allowed and predicting no change gives 0.44. That supports a large change's direction, and not its size. The other quantities are unchecked. No measured shift was compared for C. No measured shift was compared for Ga.", "limits": "There is no silicon channel, gate metal or fixed charge, and the layer was put at the interface by hand. The potentials have no explicit long-range electrostatics. PET-MAD's energies favour large dipoles more than r²SCAN's do, so it probably exaggerates differences between layers. The slab's free faces can set its gap. The melt's height is fixed by an assumed volume for each oxide, which the added thickness mostly repeats.", "note": "This is one small glass. Its step scatters from glass to glass by 0.6 to 1.2 V, depending on the layer, so only the mean of many is a prediction. A state's shares are as the DFT code divides it among the atoms, and another division would give other shares.", "zero_of_the_shifts": "The blank only adds HfO₂ to HfO₂, which should shift nothing, yet its vacuum step lies 0.26 ± 0.05 V from that of the stack with no layer, for an unknown cause. So the zero of these shifts is unsure by about that much, and those from the blank were mostly more negative than the measured ones.", "threshold_shift_of_all_cells_V": {"mean": 0.051, "standard_error": 0.082, "cells": 126, "mean_from_the_stack_with_no_layer": 0.314}, "r2SCAN": {"vacuum_step_hafnia_less_silica_eV": -2.342, "slab_gap_eV": 4.138, "highest_filled_state_shares": {"O": 0.95, "Si": 0.05, "Hf": 0.0, "Ga": 0.0, "C": 0.0}, "lowest_empty_state_shares": {"O": 0.55, "Si": 0.01, "Hf": 0.26, "Ga": 0.18, "C": 0.0}, "threshold_shift_V": 1.594, "largest_force_left_eV_per_angstrom": 0.108, "dopants": {"C": {"effective_coordination_number": 2.5, "oxygen_bond_angstrom": 1.221, "share_of_its_oxygens_on_Si": 0.2, "share_of_its_oxygens_on_Hf": 0.2}, "Ga": {"effective_coordination_number": 4.14, "oxygen_bond_angstrom": 1.868, "share_of_its_oxygens_on_Si": 0.15, "share_of_its_oxygens_on_Hf": 0.65}}, "Si_O_Si_bridges": 46, "oxygens_on_one_Si": 5, "O_O_bonds": 0}, "structure_from_the_learned_potentials": {"cell_angstrom": [10.5, 10.5, 29.0], "elements": "O Si Si O Si Si O O O O O O O O Si Si O Si O O Si O Si O O O O O O O O O Si Si Si Si O Si O O O O O O O O O Si Si Si O O Si O Si Si Si O O Si O Si O O O O O O O O Si O O O O Hf O Hf Hf O O Hf O O Hf O O O O O O O O O Hf O O O O Hf Hf O Hf Hf Hf O O Hf O Hf O O Hf Hf Hf O Hf O Hf Hf O Hf O O O O O O O O O O O O Hf O O Hf O O Hf Hf O O Ga O O O O C O Ga O C Ga Ga O O O O O Ga O Ga O", "tags": "001111010100100111101010100001111000001110011111100001000101111000001001212112212111211222221112121212211222212222211212111111122121111222211212111111111111111111111", "positions_angstrom": [[3.792, 8.636, 7.671], [7.759, 6.128, 5.938], [9.117, 1.044, 9.244], [5.209, 9.069, 12.606], [10.418, 8.799, 8.892], [2.026, 9.611, 11.056], [2.529, 9.743, 5.742], [4.088, 5.256, 9.876], [0.84, 8.974, 7.545], [9.706, 7.357, 8.971], [9.82, 1.981, 8.073], [0.315, 0.647, 6.053], [0.753, 9.028, 10.277], [5.934, 2.507, 5.647], [5.158, 8.145, 8.412], [0.371, 2.476, 14.369], [8.11, 3.243, 11.591], [3.205, 1.129, 9.071], [3.146, 10.435, 14.573], [5.305, 6.587, 8.03], [2.608, 0.894, 13.392], [7.894, 6.068, 7.549], [4.885, 5.179, 11.277], [7.062, 10.428, 5.602], [6.81, 3.373, 9.237], [6.581, 5.103, 5.49], [7.075, 1.338, 7.8], [5.059, 8.904, 5.364], [7.426, 7.683, 5.529], [5.104, 8.216, 10.05], [2.88, 8.333, 11.616], [5.496, 1.848, 10.694], [7.527, 4.174, 10.406], [0.003, 4.905, 6.077], [1.467, 10.311, 6.826], [2.9, 5.617, 5.871], [6.392, 8.9, 7.67], [5.436, 4.038, 5.955], [4.302, 3.876, 12.003], [4.571, 6.527, 12.209], [7.656, 1.086, 9.971], [0.161, 3.307, 5.924], [8.515, 2.015, 5.751], [6.476, 5.209, 11.094], [1.65, 0.063, 12.339], [10.008, 1.538, 10.57], [2.979, 2.361, 10.163], [9.167, 2.065, 11.83], [6.263, 1.768, 9.199], [7.073, 1.446, 6.181], [10.377, 5.223, 7.676], [4.625, 1.343, 8.379], [3.629, 8.592, 6.035], [8.769, 5.056, 9.848], [6.535, 8.962, 6.03], [9.963, 1.967, 6.453], [4.356, 5.309, 8.295], [3.872, 1.417, 12.572], [9.2, 5.596, 5.356], [4.143, 2.389, 11.325], [3.062, 10.325, 10.052], [4.482, 8.113, 11.543], [9.35, 9.999, 8.829], [1.372, 5.433, 5.403], [4.016, 4.548, 5.284], [2.956, 5.472, 7.496], [5.168, 4.098, 7.57], [2.117, 0.875, 7.9], [2.813, 5.468, 14.808], [3.246, 7.139, 5.463], [9.157, 5.873, 8.528], [10.091, 2.724, 12.99], [4.255, 7.431, 23.716], [0.806, 0.242, 18.423], [0.758, 10.246, 23.671], [5.867, 10.304, 19.594], [8.07, 10.086, 14.437], [0.757, 3.626, 22.181], [4.258, 8.877, 22.194], [0.29, 6.113, 16.179], [6.009, 5.041, 21.7], [2.645, 4.873, 19.482], [5.764, 6.546, 17.834], [5.918, 8.986, 18.084], [4.256, 3.625, 22.184], [0.263, 3.757, 15.376], [5.232, 2.09, 16.233], [6.009, 10.291, 21.71], [0.756, 4.991, 23.656], [7.755, 10.245, 23.671], [7.759, 4.992, 23.656], [2.507, 5.04, 21.7], [7.775, 3.939, 20.041], [9.083, 1.514, 19.408], [4.609, 2.496, 18.022], [7.754, 2.187, 23.712], [7.589, 6.447, 19.723], [7.754, 7.432, 23.715], [4.268, 9.044, 20.084], [6.006, 6.287, 23.286], [8.02, 2.657, 18.302], [4.255, 2.185, 23.714], [0.757, 8.879, 22.197], [9.641, 10.172, 19.523], [9.406, 10.271, 16.012], [2.508, 2.511, 21.899], [9.507, 7.764, 21.905], [7.757, 8.878, 22.195], [9.506, 10.291, 21.715], [5.932, 5.238, 19.584], [6.006, 7.764, 21.903], [2.506, 10.292, 21.712], [9.506, 6.286, 23.286], [9.505, 1.044, 23.295], [2.506, 6.287, 23.286], [4.121, 6.304, 19.677], [9.435, 5.293, 19.635], [0.757, 2.188, 23.711], [0.811, 7.655, 17.438], [6.006, 1.04, 23.293], [8.84, 9.371, 17.768], [1.855, 4.768, 16.251], [9.838, 7.048, 18.675], [2.06, 6.02, 17.905], [2.694, 8.54, 18.034], [0.758, 4.343, 20.018], [8.09, 1.35, 16.706], [9.506, 2.512, 21.901], [4.261, 10.243, 23.668], [7.702, 9.258, 20.022], [4.258, 4.991, 23.657], [8.014, 6.422, 16.637], [4.558, 7.803, 15.203], [0.297, 8.883, 16.012], [7.618, 7.742, 18.194], [9.508, 5.04, 21.699], [6.005, 2.512, 21.9], [7.755, 3.626, 22.182], [2.507, 7.766, 21.904], [4.335, 3.731, 19.964], [2.378, 10.044, 19.386], [2.507, 1.042, 23.294], [0.748, 8.974, 20.149], [0.757, 7.432, 23.715], [4.351, 9.214, 14.197], [2.897, 3.64, 17.712], [9.394, 4.212, 17.948], [7.102, 1.539, 13.881], [6.326, 1.622, 18.94], [7.913, 0.583, 13.642], [7.78, 3.886, 15.895], [9.277, 5.007, 16.203], [10.358, 1.173, 15.118], [10.104, 5.991, 12.961], [6.893, 2.27, 15.573], [4.376, 7.784, 18.482], [1.93, 2.225, 14.036], [0.573, 5.948, 12.335], [9.133, 6.032, 13.605], [5.656, 5.071, 14.863], [8.607, 0.625, 12.562], [6.478, 5.31, 16.416], [3.912, 0.819, 18.909], [4.398, 6.205, 14.37], [6.144, 4.026, 17.939]]}, "structure_after_r2SCAN": {"cell_angstrom": [10.5, 10.5, 29.0], "elements": "O Si Si O Si Si O O O O O O O O Si Si O Si O O Si O Si O O O O O O O O O Si Si Si Si O Si O O O O O O O O O Si Si Si O O Si O Si Si Si O O Si O Si O O O O O O O O Si O O O O Hf O Hf Hf O O Hf O O Hf O O O O O O O O O Hf O O O O Hf Hf O Hf Hf Hf O O Hf O Hf O O Hf Hf Hf O Hf O Hf Hf O Hf O O O O O O O O O O O O Hf O O Hf O O Hf Hf O O Ga O O O O C O Ga O C Ga Ga O O O O O Ga O Ga O", "tags": "001111010100100111101010100001111000001110011111100001000101111000001001212112212111211222221112121212211222212222211212111111122121111222211212111111111111111111111", "positions_angstrom": [[3.792, 8.636, 7.671], [7.759, 6.128, 5.938], [9.168, 0.98, 9.172], [5.04, 8.893, 12.678], [10.374, 8.78, 8.847], [1.994, 9.529, 10.983], [2.529, 9.743, 5.742], [4.095, 5.186, 9.865], [0.84, 8.974, 7.545], [9.68, 7.34, 8.991], [9.82, 1.981, 8.073], [0.315, 0.647, 6.053], [0.68, 9.039, 10.225], [5.934, 2.507, 5.647], [5.158, 8.145, 8.412], [0.015, 1.876, 14.271], [8.064, 3.148, 11.547], [3.206, 1.077, 9.077], [2.971, 10.272, 14.559], [5.305, 6.587, 8.03], [2.505, 0.769, 13.382], [7.894, 6.068, 7.549], [4.918, 5.086, 11.244], [7.062, 10.428, 5.602], [6.586, 3.339, 9.36], [6.581, 5.103, 5.49], [7.075, 1.338, 7.8], [5.059, 8.904, 5.364], [7.426, 7.683, 5.529], [5.086, 8.174, 10.062], [2.793, 8.206, 11.513], [5.473, 1.514, 10.717], [7.49, 4.135, 10.409], [0.003, 4.905, 6.077], [1.467, 10.311, 6.826], [2.9, 5.617, 5.871], [6.392, 8.9, 7.67], [5.436, 4.038, 5.955], [4.466, 3.724, 11.938], [4.441, 6.386, 12.159], [7.74, 1.176, 9.987], [0.161, 3.307, 5.924], [8.515, 2.015, 5.751], [6.512, 5.246, 11.102], [1.632, -0.049, 12.272], [10.001, 1.317, 10.553], [3.009, 2.264, 10.208], [8.785, 1.676, 11.591], [6.188, 1.727, 9.19], [7.073, 1.446, 6.181], [10.377, 5.223, 7.676], [4.625, 1.343, 8.379], [3.629, 8.592, 6.035], [8.732, 4.958, 9.778], [6.535, 8.962, 6.03], [9.963, 1.967, 6.453], [4.356, 5.309, 8.295], [3.791, 1.398, 12.676], [9.2, 5.596, 5.356], [4.184, 2.226, 11.357], [3.059, 10.234, 10.001], [4.398, 7.98, 11.521], [9.26, 9.942, 8.701], [1.372, 5.433, 5.403], [4.016, 4.548, 5.284], [2.956, 5.472, 7.496], [5.168, 4.098, 7.57], [2.117, 0.875, 7.9], [2.385, 5.004, 14.594], [3.246, 7.139, 5.463], [9.157, 5.873, 8.528], [9.623, 2.051, 12.984], [3.787, 6.825, 23.462], [0.316, -0.501, 18.03], [0.29, 9.639, 23.417], [5.39, 9.678, 19.338], [7.877, 9.577, 14.152], [0.289, 3.019, 21.927], [3.79, 8.271, 21.94], [-0.124, 5.457, 15.972], [5.541, 4.434, 21.446], [2.198, 4.231, 19.207], [5.3, 5.927, 17.592], [5.452, 8.368, 17.831], [3.788, 3.018, 21.929], [-0.232, 3.121, 15.297], [4.882, 1.46, 16.006], [5.541, 9.684, 21.456], [0.288, 4.385, 23.402], [7.287, 9.638, 23.417], [7.291, 4.386, 23.402], [2.039, 4.433, 21.446], [7.315, 3.315, 19.801], [8.72, 0.898, 19.144], [4.199, 1.873, 17.764], [7.286, 1.581, 23.458], [7.135, 5.833, 19.459], [7.286, 6.826, 23.461], [3.783, 8.421, 19.827], [5.538, 5.681, 23.032], [7.601, 2.022, 18.076], [3.787, 1.579, 23.46], [0.289, 8.272, 21.942], [9.169, 9.527, 19.251], [9.126, 9.689, 15.796], [2.04, 1.904, 21.645], [9.039, 7.158, 21.651], [7.289, 8.272, 21.941], [9.038, 9.685, 21.461], [5.484, 4.623, 19.338], [5.538, 7.158, 21.649], [2.038, 9.685, 21.458], [9.038, 5.679, 23.032], [9.037, 0.437, 23.041], [2.038, 5.68, 23.032], [3.665, 5.674, 19.439], [8.976, 4.69, 19.38], [0.289, 1.581, 23.457], [0.378, 6.996, 17.178], [5.538, 0.433, 23.039], [8.36, 8.77, 17.492], [1.46, 4.127, 15.97], [9.408, 6.456, 18.451], [1.661, 5.374, 17.634], [2.247, 7.901, 17.782], [0.302, 3.728, 19.754], [7.783, 0.794, 16.433], [9.038, 1.906, 21.647], [3.793, 9.637, 23.414], [7.239, 8.646, 19.766], [3.79, 4.384, 23.403], [7.584, 5.814, 16.42], [3.95, 7.437, 15.096], [-0.163, 8.161, 15.726], [7.17, 7.136, 17.922], [9.04, 4.433, 21.445], [5.537, 1.905, 21.646], [7.287, 3.02, 21.928], [2.039, 7.159, 21.65], [3.889, 3.101, 19.713], [1.911, 9.424, 19.077], [2.039, 0.436, 23.04], [0.3, 8.405, 19.907], [0.289, 6.825, 23.461], [4.035, 8.925, 14.186], [2.496, 3.011, 17.442], [8.887, 3.623, 17.707], [6.756, 0.957, 13.629], [5.908, 0.98, 18.692], [7.618, 0.052, 13.352], [7.295, 3.313, 15.611], [8.829, 4.385, 15.923], [10.302, 0.494, 15.028], [9.572, 5.266, 13.056], [6.533, 1.657, 15.312], [3.921, 7.148, 18.225], [1.628, 1.999, 14.012], [-0.021, 5.399, 12.362], [8.645, 5.144, 13.763], [5.219, 4.72, 14.614], [8.235, 0.144, 12.237], [6.043, 4.704, 16.172], [3.464, 0.2, 18.655], [3.935, 5.857, 14.228], [5.702, 3.417, 17.698]]}, "run_times": ["melt and quench of 2 cells with the learned potential PET-MAD, 64 runs (165 atoms): 2,053 to 5,381 s each on 4 vCPUs (AMD EPYC, Intel Xeon).", "r²SCAN relaxation, 126 runs (165 atoms): 139 to 1,157 s each on 16 vCPUs (AMD EPYC, Intel Xeon).", "HSE06 single point, 4 runs (165 atoms): 400 to 751 s each on 16 vCPUs (AMD EPYC, Intel Xeon)."]}